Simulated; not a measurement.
{"formula": "NiCo5Se8", "space_group": "F-43m", "property": "relaxed structure and formation energy", "method": {"name": "r²SCAN", "program": "dft", "known_error": "On magnetic metals in our tests, it missed measured formation enthalpies by 0.08 eV per atom and volumes by 2% on average. Its competing phases and elements may have used any of our builds. Put on one zero, their energies agreed within 0.13 meV per atom in nine of ten, but about one magnetic run in fifty ended in another state."}, "notes": ["A learned potential took the relaxation's first steps, and DFT finished it. No distortion of lower symmetry was looked for, except any that an order of spins or orbitals brings, so the crystal may be unstable against one.", "The hull is built from a list of measured and predicted phases of these elements, in the same method. Most of those were relaxed by a learned potential and then loosely by DFT, which in a few left the potential's cell as it was.", "In our tests the cohesive energies of 22 transition metals missed by 0.4 eV per atom on average, and a compound carries its elements' errors in proportion.", "The states at the Fermi level are averaged over about 0.1 eV.", "A label such as Co1 counts that element's sites, in the structure's order.", "The formation energy is relative to ferromagnetic fcc Ni, ferromagnetic fcc Co (lower in r²SCAN than its usual form) and trigonal Se.", "Our list of phases has no other structure of this formula, so none was compared.", "Without a U, r²SCAN can turn an insulating sulfide or selenide with moments into a metal, as r²SCAN did GaV₄S₈ in our tests, though most such metals had no gap in HSE06 either.", "r²SCAN can give a metal moments that are too large, or that the real one lacks, and can choose the wrong order."], "values": {"formation_energy_eV_per_atom": -0.344, "energy_above_hull_meV_per_atom": 8, "cohesive_energy_eV_per_atom": 3.81, "band_gap_eV": 0.0, "states_at_fermi_level_per_eV_per_atom": 0.31, "unenhanced_sommerfeld_coefficient_mJ_per_K2_per_mol_of_atoms": 0.74, "density_g_per_cm3": 6.74, "volume_Å3_per_atom": 17.33, "magnetic_order": "ferrimagnetic", "kind_of_order_is_decided_in_this_method": true, "net_moment_μB_per_formula_unit": 1.05, "dimensions_of_bonding": 3, "is_polar": false, "nearest_neighbours_Å": {"Ni–Se": 2.31, "Co–Se": 2.33}, "neighbours": {"Ni": "4 Se at 2.31 Å [NiSe₄ tetrahedron]", "Co1": "4 Se at 2.33 Å [CoSe₄ tetrahedron]", "Co2": "6 Se at 2.38 Å [CoSe₆ octahedron, angles 84 to 95°]", "Se1": "4 Co (1 at 2.33 and 3 at 2.38 Å)", "Se2": "1 Ni at 2.31 Å and 3 Co at 2.38 Å"}, "shortest_distances_of_other_pairs_Å": {"Co–Co": 3.48}, "lowest_mixture_of_other_formulas": [{"formula": "Co3Se4", "space_group": "Fd-3m", "share_of_atoms": 0.5, "formation_energy_eV_per_atom": -0.339, "structure_is_from": "the Materials Project"}, {"formula": "NiCo2Se4", "space_group": "Fd-3m", "share_of_atoms": 0.5, "formation_energy_eV_per_atom": -0.364, "structure_is_by_analogy": true}], "energy_above_that_mixture_meV_per_atom": 8}, "structure": {"cell": {"a": 9.9}, "sites": [["Ni", "4a", 0, 0, 0], ["Co", "4c", 0.25, 0.25, 0.25], ["Co", "16e", 0.6256, 0.6256, 0.6256], ["Se", "16e", 0.3858, 0.3858, 0.3858], ["Se", "16e", 0.8652, 0.8652, 0.8652]], "relaxed_in": "r²SCAN", "before_relaxation": {"source": "a calculated one from the Alexandria database", "space_group": "F-43m", "cell": {"a": 9.866}, "sites": [["Ni", "4a", 0, 0, 0], ["Co", "4c", 0.25, 0.25, 0.25], ["Co", "16e", 0.625, 0.625, 0.625], ["Se", "16e", 0.3823, 0.3823, 0.3823], ["Se", "16e", 0.8656, 0.8656, 0.8656]]}}, "notes_on_the_results": {"notes": ["Through its 4 Se, Ni shares corners with 12 Co. Through its 4 Se, Co1 shares corners with 12 Co (Co–Se–Co 121°). Through its 6 Se, Co2 shares edges with 6 Co, and corners with 3 Ni and 3 Co (Co–Se–Co 121°).", "The relaxed crystal is itself among the listed phases, one built by analogy with a form of NiCo₅S₈."]}, "run_times": {"relaxation_and_ground_state": ["The learned potential PET-OMat, first guess at the structure, which DFT may not use (14 atoms): 15 s on 4 vCPUs (Intel Xeon).", "r²SCAN single point, 5 runs (14 atoms, spin-polarised): from 48 s (4×4×4 k-mesh) to 82 s (128 k-points, light settings) on 4 vCPUs (AMD EPYC), summing to 5.6 min.", "r²SCAN relaxation, 2 runs (spin-polarised): 23 s (14 atoms, 6×6×6 k-mesh, 5 steps) and 78 s (28 atoms, 256 k-points, 4 steps) on 16 vCPUs (AMD EPYC).", "r²SCAN single point, 16 runs (14 atoms): from 11 s (5×5×5 k-mesh, light settings) to 45 s (5×5×5 k-mesh, spin-polarised, light settings) on 4 vCPUs (AMD EPYC), summing to 7.0 min.", "r²SCAN single point, 23 runs (spin-polarised): from 16 s (28 atoms, 64 k-points, light settings) to 3.1 min (56 atoms, 128 k-points) on 16 vCPUs (AMD EPYC), summing to 16 min.", "r²SCAN single point with band energies, 2 runs (14 atoms, 8×8×8 k-mesh, spin-polarised): 27 s (bands at 45 k-points) and 27 s (bands at 18 k-points) on 16 vCPUs (AMD EPYC).", "Together these used 5.9 vCPU-hours."]}}